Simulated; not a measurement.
{"formula": "KAu(NO3)4", "space_group": "P2_1/c", "property": "phonon spectrum", "method": {"name": "harmonic phonons by finite displacements in r²SCAN", "program": "The DFT code for the forces and phonopy 4.13 for the interpolation, with our own scripts for the force constants and sums", "known_error": "In our tests of r²SCAN on insulators without moments, the highest optical frequency at Γ, without any longitudinal shift, was typically 1.3% from the measured one (91 crystals) and the entropy at 298 K 1.2% (62), with nine in ten within about 6 and 4%, but one soft polar mode was 30% too low."}, "notes": ["The force constants are from frozen waves at 8 distinct wavevectors, on a superlattice that is at least 14 Å across.", "The LO–TO splitting is from Born charges and ε∞ found by perturbation theory with r²SCAN.", "The optical frequencies at Γ are without the shift of the longitudinal modes.", "The sums over the modes are given whether or not the crystal survives to each temperature, and leave out anharmonicity and thermal expansion.", "An instability between the calculated wavevectors could be missed, as could a weak one to a uniform strain.", "The Debye temperature is that of a Debye spectrum with the same mean frequency, and can lie far from the usual one, which rests on the sound waves.", "Wavevectors q are in the reciprocal axes of the conventional cell.", "The values leave out spin–orbit coupling.", "The remaining notes are on the crystal's structure and ground state.", "In our tests on compounds of Rh, Ir, Pd, Pt or Au with oxygen or a halogen, the gap in r²SCAN was typically 30 to 50% narrower than HSE06's, which may itself be too wide."], "caution": "Some of these results are doubtful; see the notes after them.", "structure": {"cell": {"a": 8.496, "b": 7.068, "c": 10.087, "beta": 120.51}, "sites": [["K", "2a", 0, 0, 0], ["Au", "2d", 0.5, 0, 0.5], ["N", "4e", 0.198, 0.246, 0.336], ["N", "4e", 0.3329, 0.6078, 0.1723], ["O", "4e", 0.0669, 0.1898, 0.7213], ["O", "4e", 0.2331, 0.706, 0.1975], ["O", "4e", 0.2546, 0.2051, 0.9685], ["O", "4e", 0.2851, 0.1064, 0.309], ["O", "4e", 0.3282, 0.6508, 0.0401], ["O", "4e", 0.4304, 0.0199, 0.7519]], "relaxed_in": "r²SCAN", "starting_structure": "a calculated one from the Materials Project"}, "values": {"has_imaginary_modes": null, "highest_frequency_cm-1": 1618, "optical_frequencies_at_gamma_cm-1": [34, 37, 39, 40, 46, 47, 57, 58, 62, 62, 62, 69, 76, 77, 78, 84, 84, 86, 89, 91, 98, 106, 113, 114, 117, 118, 121, 125, 128, 128, 128, 135, 137, 142, 142, 156, 156, 184, 186, 214, 215, 225, 227, 231, 233, 253, 256, 259, 261, 330, 332, 339, 341, 367, 368, 369, 371, 700, 701, 712, 712, 714, 714, 724, 724, 754, 754, 771, 772, 776, 776, 778, 779, 779, 780, 781, 782, 795, 796, 804, 804, 929, 935, 945, 952, 952, 957, 967, 973, 1273, 1284, 1285, 1286, 1289, 1299, 1323, 1333, 1575, 1583, 1584, 1598, 1601, 1604, 1608, 1613], "highest_longitudinal_frequency_at_gamma_cm-1": 1618, "frequencies_at_zone_boundary_cm-1": {"q = (1/2, 1/2, 1/2)": [18, 18, 27, 27, 39, 39, 49, 49, 51, 51, 64, 64, 67, 67, 70, 70, 73, 73, 85, 85, 86, 86, 101, 101, 102, 102, 111, 111, 120, 120, 121, 121, 131, 131, 141, 141, 143, 143, 157, 157, 185, 185, 215, 215, 226, 226, 232, 232, 255, 255, 260, 260, 332, 332, 339, 339, 366, 366, 373, 373, 700, 700, 712, 712, 714, 714, 724, 724, 754, 754, 771, 771, 776, 776, 779, 779, 779, 779, 781, 781, 796, 796, 804, 804, 930, 930, 951, 951, 958, 958, 973, 973, 1272, 1272, 1295, 1295, 1301, 1301, 1332, 1332, 1581, 1581, 1590, 1590, 1608, 1608, 1613, 1613], "q = (0, 0, 1/2)": [19, 19, 26, 26, 34, 34, 41, 41, 49, 49, 58, 58, 64, 64, 71, 71, 79, 79, 80, 80, 89, 89, 101, 101, 113, 113, 114, 114, 121, 121, 127, 127, 129, 129, 136, 136, 141, 141, 156, 156, 185, 185, 215, 215, 227, 227, 232, 232, 254, 254, 260, 260, 331, 331, 340, 340, 369, 369, 372, 372, 700, 700, 712, 712, 714, 714, 724, 724, 754, 754, 771, 771, 777, 777, 778, 778, 780, 780, 781, 781, 795, 795, 804, 804, 939, 939, 951, 951, 956, 956, 970, 970, 1285, 1285, 1287, 1287, 1299, 1299, 1328, 1328, 1586, 1586, 1594, 1594, 1604, 1604, 1614, 1614], "q = (1/2, 0, 1/2)": [22, 22, 25, 25, 36, 36, 46, 46, 50, 50, 64, 64, 66, 66, 68, 68, 75, 75, 84, 84, 93, 93, 104, 104, 106, 106, 111, 111, 115, 115, 121, 121, 127, 127, 132, 132, 144, 144, 159, 159, 200, 200, 213, 213, 225, 225, 231, 231, 254, 254, 259, 259, 332, 332, 339, 339, 367, 367, 373, 373, 700, 700, 712, 712, 714, 714, 724, 724, 754, 754, 771, 771, 777, 777, 778, 778, 780, 780, 781, 781, 796, 796, 804, 804, 934, 934, 950, 950, 964, 964, 972, 972, 1279, 1279, 1293, 1293, 1307, 1307, 1335, 1335, 1579, 1579, 1594, 1594, 1604, 1604, 1610, 1610], "q = (1/2, 0, 0)": [23, 24, 26, 30, 35, 41, 42, 42, 49, 51, 51, 54, 63, 65, 69, 76, 79, 80, 82, 86, 87, 96, 100, 101, 103, 106, 115, 115, 119, 120, 121, 123, 124, 126, 130, 139, 142, 145, 159, 160, 200, 202, 212, 214, 225, 226, 230, 230, 253, 255, 258, 261, 332, 333, 339, 340, 365, 367, 368, 378, 700, 700, 712, 712, 714, 715, 724, 724, 754, 754, 771, 771, 776, 777, 778, 778, 779, 780, 781, 781, 795, 796, 804, 805, 929, 932, 945, 956, 959, 966, 968, 973, 1271, 1280, 1290, 1295, 1300, 1308, 1327, 1332, 1583, 1584, 1587, 1600, 1602, 1608, 1608, 1611], "q = (1/2, 1/2, 0)": [24, 24, 31, 31, 36, 36, 39, 39, 54, 54, 59, 59, 65, 65, 70, 70, 81, 81, 82, 82, 86, 86, 101, 101, 104, 104, 108, 108, 120, 120, 127, 127, 129, 129, 140, 140, 144, 144, 158, 158, 184, 184, 214, 214, 226, 226, 233, 233, 255, 255, 260, 260, 332, 332, 339, 339, 367, 367, 371, 371, 700, 700, 712, 712, 714, 714, 724, 724, 754, 754, 771, 771, 777, 777, 778, 778, 779, 779, 780, 780, 796, 796, 804, 804, 930, 930, 947, 947, 961, 961, 972, 972, 1274, 1274, 1287, 1287, 1305, 1305, 1331, 1331, 1580, 1580, 1594, 1594, 1608, 1608, 1610, 1610], "q = (0, 1/2, 0)": [27, 27, 30, 30, 37, 37, 41, 41, 55, 55, 62, 62, 69, 69, 73, 73, 77, 77, 82, 82, 97, 97, 98, 98, 103, 103, 109, 109, 118, 118, 124, 124, 127, 127, 132, 132, 140, 140, 157, 157, 201, 201, 213, 213, 227, 227, 230, 230, 254, 254, 259, 259, 331, 331, 340, 340, 368, 368, 371, 371, 700, 700, 712, 712, 714, 714, 724, 724, 754, 754, 771, 771, 777, 777, 778, 778, 779, 779, 781, 781, 795, 795, 804, 804, 932, 932, 948, 948, 959, 959, 971, 971, 1279, 1279, 1284, 1284, 1301, 1301, 1330, 1330, 1577, 1577, 1596, 1596, 1607, 1607, 1612, 1612], "q = (0, 1/2, 1/2)": [27, 27, 28, 28, 40, 40, 42, 42, 51, 51, 56, 56, 69, 69, 75, 75, 77, 77, 84, 84, 93, 93, 103, 103, 104, 104, 112, 112, 115, 115, 122, 122, 128, 128, 133, 133, 141, 141, 158, 158, 201, 201, 213, 213, 227, 227, 229, 229, 254, 254, 259, 259, 331, 331, 340, 340, 368, 368, 370, 370, 700, 700, 712, 712, 714, 714, 724, 724, 754, 754, 771, 771, 776, 776, 778, 778, 779, 779, 782, 782, 795, 795, 804, 804, 932, 932, 948, 948, 958, 958, 970, 970, 1274, 1274, 1289, 1289, 1301, 1301, 1329, 1329, 1586, 1586, 1589, 1589, 1607, 1607, 1613, 1613]}, "dispersion_cm-1": {"(ζ, 0, 0)": {"ζ = 0": [0, 0, 0, 35, 37, 39, 40, 46, 47, 57, 59, 62, 62, 62, 69, 76, 78, "…", 1601, 1604, 1608, 1611, 1613], "ζ = 1/4*": [14, 18, 27, 32, 33, 36, 43, 44, 47, 53, 55, 57, 60, 65, 73, "…", 1600, 1603, 1608, 1611, 1611], "ζ = 1/2": [23, 24, 26, 30, 35, 41, 42, 42, 49, 51, 51, 54, 63, 65, 69, 76, "…", 1600, 1602, 1608, 1608, 1611]}, "(0, ζ, 0)": {"ζ = 0": [0, 0, 0, 34, 37, 39, 40, 46, 47, 57, 58, 62, 62, 64, 70, 76, 77, "…", 1598, 1601, 1608, 1613, 1615], "ζ = 1/4*": [11, 18, 25, 35, 37, 40, 40, 44, 49, 55, 58, 61, 64, 67, 72, "…", 1598, 1604, 1608, 1612, 1614], "ζ = 1/2": [27, 27, 31, 31, 37, 37, 41, 41, 55, 55, 62, 62, 69, 69, 73, 73, 77, 77, 82, 82, 97, 97, 98, 98, 103, 103, 109, 109, 118, 118, "…", 1330, 1330, 1577, 1577, 1596, 1596, 1607, 1607, 1612, 1612]}, "(0, 0, ζ)": {"ζ = 0": [0, 0, 0, 34, 37, 39, 40, 46, 47, 57, 59, 62, 62, 62, 69, 76, 77, "…", 1601, 1604, 1608, 1613, 1614], "ζ = 1/4*": [4, 7, 22, 29, 33, 36, 41, 45, 48, 54, 57, 58, 64, 65, 71, "…", 1598, 1602, 1606, 1614, 1615], "ζ = 1/2": [19, 19, 26, 26, 34, 34, 41, 41, 49, 49, 58, 58, 65, 65, 71, 71, 79, 79, 80, 80, 89, 89, 101, 101, 113, 113, 114, 114, 121, 121, "…", 1328, 1328, 1586, 1586, 1594, 1594, 1604, 1604, 1614, 1614]}}, "density_of_states": {"bin_width_cm-1": 100, "percent_of_modes": [21, 17, 9, 7, 0, 0, 0, 20, 2, 7, 0, 0, 4, 3, 0, 4, 4]}, "mean_frequency_cm-1": 538, "mean_frequency_by_element_cm-1": {"K": 106, "Au": 139, "N": 913, "O": 482}, "debye_temperature_of_the_mean_frequency_K": 1032, "widest_gap_cm-1": 322, "branch_groups": [{"branches": 40, "range_cm-1": [0, 160], "kinetic_energy_percent": {"O": 67, "K": 14}}, {"branches": 2, "range_cm-1": [184, 202], "kinetic_energy_percent": {"O": 72, "N": 15, "K": 13}}, {"branches": 2, "range_cm-1": [212, 216], "kinetic_energy_percent": {"O": 72, "Au": 14, "N": 11}}, {"branches": 4, "range_cm-1": [225, 237], "kinetic_energy_percent": {"O": 82}}, {"branches": 4, "range_cm-1": [253, 261], "kinetic_energy_percent": {"O": 86}}, {"branches": 4, "range_cm-1": [330, 341], "kinetic_energy_percent": {"O": 88, "N": 12}}, {"branches": 4, "range_cm-1": [365, 378], "kinetic_energy_percent": {"O": 65, "Au": 25, "N": 10}}, {"branches": 2, "range_cm-1": [700, 701], "kinetic_energy_percent": {"O": 98}}, {"branches": 4, "range_cm-1": [711, 715], "kinetic_energy_percent": {"O": 97}}, {"branches": 2, "range_cm-1": [723, 724], "kinetic_energy_percent": {"O": 97}}, {"branches": 2, "range_cm-1": [754, 754], "kinetic_energy_percent": {"O": 93}}, {"branches": 10, "range_cm-1": [771, 782], "kinetic_energy_percent": {"N": 61, "O": 39}}, {"branches": 2, "range_cm-1": [795, 796], "kinetic_energy_percent": {"O": 89}}, {"branches": 2, "range_cm-1": [804, 805], "kinetic_energy_percent": {"O": 94}}, {"branches": 8, "range_cm-1": [929, 974], "kinetic_energy_percent": {"O": 69, "N": 30}}, {"branches": 8, "range_cm-1": [1271, 1335], "kinetic_energy_percent": {"O": 55, "N": 45}}, {"branches": 8, "range_cm-1": [1575, 1618], "kinetic_energy_percent": {"N": 69, "O": 31}}], "zero_point_energy_meV_per_atom": 100.0, "vibrational_free_energy_meV_per_atom": {"50 K": 99, "100 K": 96, "200 K": 81, "298 K": 61, "600 K": -33, "1000 K": -206}, "vibrational_entropy_J_per_K_mol_atoms": {"50 K": 4.3, "100 K": 9.6, "200 K": 17.4, "298 K": 23.1, "600 K": 35.8, "1000 K": 47.0}, "isochoric_heat_capacity_J_per_K_mol_atoms": {"50 K": 5.8, "100 K": 9.5, "200 K": 13.0, "298 K": 15.6, "600 K": 20.6, "1000 K": 23.0}, "isochoric_specific_heat_at_298_K_J_per_g_K": 0.582, "mean_on_site_force_constant_N_per_m": {"K": 32, "Au": 485, "N": 919, "O": 393}, "rms_displacement_along_one_axis_at_298_K_Å": null, "rms_displacement_along_one_axis_at_0_K_Å": null, "rms_displacement_by_axis_at_298_K_Å": null}, "ground_state": {"method": "r²SCAN", "program": "dft", "energy_above_hull_meV_per_atom": 0, "magnetic_order": "none"}, "notes_on_the_results": {"notes": ["No mode is imaginary at the wavevectors that were calculated. Between them the interpolation dips to 12i cm⁻¹ in a few modes, which is probably its own error. Calculated directly at q = (1/5, 0, 1/5), where it gave 10i, the lowest mode is 15 cm⁻¹.", "The zone's boundary is listed only where a wave doubles the cell. The softest mode there has 39% of its kinetic energy on Au, 37% on O, 13% on K and 11% on N. K moves furthest.", "The displacements are unsettled and may be far off, and the sums at 50 to 200 K are less sure than the rest, since they rest on the longest waves, which the interpolation makes too soft.", "A mode at Γ or on the zone's boundary is too soft, beside the calculation's noise, to be sure of its frequency or that it's real.", "The dispersion's lines are in the reciprocal axes of the conventional cell, and run from Γ up to the wave that doubles the primitive cell. A point with * is interpolated, which is least sure for the lowest branches, and can make a real mode imaginary. At ζ = 0 the longitudinal modes have their shift for that direction. Here the interpolation may well make the lowest modes too soft. Only the lowest and the highest modes are listed, and … stands for the rest."]}, "run_times": {"this_property": ["r²SCAN single point, 281 runs: from 11 s (36 atoms, 30 k-points) to 1.9 min (180 atoms, 6 k-points) on 16 vCPUs, summing to 3.0 h.", "r²SCAN DFPT permittivity and Born charges with their ground state (36 atoms, 36 k-points, further k-points of its own for the field's response): 41 s on 16 vCPUs (AMD EPYC).", "phonopy, phonon spectrum and thermal properties from given force constants (36 atoms): 39 s on 4 vCPUs (Intel Xeon).", "phonopy, phonon density of states from given force constants (36 atoms): 8 s on 4 vCPUs (Intel Xeon).", "phonopy, phonon dispersion from given force constants (36 atoms): 4 s on 4 vCPUs (Intel Xeon).", "Together these used 49 vCPU-hours."]}}